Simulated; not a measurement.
{"formula": "Zr2Rh2Ga", "space_group": "Immm", "property": "Bader charges", "method": {"name": "r²SCAN, with Bader's analysis of the density", "program": "our DFT code", "known_error": "In our tests on over 100 crystals, our DFT code's and VASP's mean charges of an element differed by 0.01 e in the median, and by about 0.3 e at most, in perchlorates, where our DFT code's match a calculation with all the electrons."}, "notes": ["A Bader charge is not an oxidation state: in a salt it's usually smaller, and in an alloy it also counts how the atoms share the space.", "Our own script averages the atoms' charges, and gives any maximum of the density on a bond between two like atoms of a non-metal or metalloid to those atoms.", "Electrons between the atoms, as in an electride, count as an atom's unless the density has a maximum there."], "structure": {"cell": {"a": 4.19, "b": 5.528, "c": 7.649}, "sites": [["Zr", "4i", 0, 0, 0.2998], ["Rh", "4g", 0, 0.2619, 0], ["Ga", "2b", 0, 0.5, 0.5]], "relaxed_in": "r²SCAN", "starting_structure": "a calculated one from the Alexandria database"}, "values": {"mean_charges_e": {"Zr": 1.56, "Rh": -1.54, "Ga": -0.05}, "mean_basin_volumes_Å3": {"Zr": 14.6, "Rh": 21.6, "Ga": 16.1}}, "ground_state": {"method": "r²SCAN", "program": "our DFT code", "energy_above_hull_meV_per_atom": 73, "magnetic_order": "none"}, "run_times": {"this_property": ["Our DFT code, r²SCAN single point with Bader charges (5 atoms, 1,152 k-points): 28 s on 4 vCPUs (Intel Xeon)."]}}